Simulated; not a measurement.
{"material": "AlN with In on 12.5% of the cation sites and Y on 12.5% of the cation sites, stress-free", "series": ["AlN with 6 X on cation sites and 6 Y on cation sites, in a cell of 48 formula units, stress-free: the element X changes", "AlN with n In on cation sites and n Y on cation sites, in a cell of 48 formula units, stress-free: the number n changes", "AlN with 6 In on cation sites and 6 X on cation sites, in a cell of 48 formula units, stress-free: the element X changes"], "method": "Plane-wave PAW DFT in our DFT code, with static nuclei, in a neutral periodic cell of 48 formula units, Al36In6Y6N48. Structures were searched with the learned potential PET-MAD, which also proposed the steps, and relaxed on r²SCAN+rVV10's forces at the k-point (¼, ¼, ¼). Values in r²SCAN, PBEsol and LDA are each relaxed again in that functional, on its own lattice, and HSE06's are single points on the r²SCAN+rVV10 structures. Energies, gaps and charges are taken on four k-points that include Γ, after a search for lower electronic states, which also tries spin in the main method, and in the others if the gap is narrow. A gap is between the last filled and the first empty level there, a defect's included. The smooth cutoff is centred at 570 eV, or 510 eV in HSE06. The cell's size and c/a are free, and it keeps its hexagonal shape. The cations are in one fixed quasi-random arrangement. VASP 6.6.1 repeated the r²SCAN+rVV10 points at (¼, ¼, ¼) and 600 eV. Coordinations are Hoppe's effective ones, with their weighted bond lengths. The dopants' and vacancies' sites aren't searched again in the reversed state, so it can differ in energy. Uniform reversal is a climbing elastic band on which the columns of atoms along c are held in step. The atoms are otherwise free. A barrier is its top over the starting state. That top wasn't tested for a second unstable direction, so a lower way may lie beside it. The polarisation is half the charge that a reversal moves along c, by Berry phases. Those phases, and the images' and the reversed state's energies, are at (¼, ¼, ¼). The steepest slope is the field along c at which the band's own path would run downhill throughout. Nothing is relaxed in a field, so it only estimates the intrinsic coercive field. Real films switch by nuclei and moving walls, at lower fields. The free path holds no atoms, and its barrier depends on the cell's size. It was searched with PET-MAD, on which its way between the saddles rests. The other methods have only the saddle that is highest in the main one.", "known_errors": ["The checks against measurements give mean differences, for r²SCAN+rVV10 unless another method is named. Our marks were set beforehand. A value's is in brackets, and changes between compositions or stresses have to be within 50% of their size, with 80% going the right way.", "The polarisation, against the remanent one of AlScN, AlBN, AlYN, AlGdN, GaScN and ZnMgO films: 7% off on 15 values (mark 10%); the changes are 37% off; 6 of 6 go the right way. This met our marks.", "The steepest slope of a uniform reversal's energy against its polarisation, in stress-free cells, against alloy films' coercive fields: 4.0 times as large on 9 values (mark 50%). This missed our marks. In clamped AlScN it's 6 times. Films switch by nuclei and moving walls.", "That slope's relative changes, against those of coercive fields: the changes are 39% off; 12 of 14 go the right way. This met our marks.", "Barriers have no measured values. Other dopants weren't checked, nor the effects of vacancies.", "VASP's r²SCAN+rVV10 differs by 1% on 6 barriers (of 228 meV per formula unit on average).", "In undoped crystals, on 24 barriers (of 409 meV per formula unit on average), the differences from the RPA are 3% for r²SCAN+rVV10, 4% for r²SCAN, 8% for PBEsol, 4% for LDA and 2% for HSE06.", "The free path is searched twice, the second time harder, and the lower sound one is kept. ", "Our DFT code warns that the Berry phases' mesh is coarse, but 2×2×4 k-points changed 7 polarisations by 0.2% at most.", "Another quasi-random arrangement of the dopants changed 12 uniform barriers by 4% on average, and 19 meV per formula unit at most."], "starting_state": {"r²SCAN+rVV10": {"a_A": 3.243, "c_A": 5.146, "c_over_a": 1.587, "mean_u": 0.3846, "least_and_most_buckling_of_a_column_A": [0.3, 0.71], "volume_per_cation_site_A3": 23.44, "by_element": {"Al": {"coordination": 4.0, "bond_A": 1.909, "bader_charge_e": 2.49}, "Y": {"coordination": 4.0, "bond_A": 2.204, "bader_charge_e": 1.97}, "In": {"coordination": 4.0, "bond_A": 2.14, "bader_charge_e": 1.54}, "N": {"coordination": 3.6, "bond_A": 1.938, "bader_charge_e": -2.31}}}, "gap_eV": {"r²SCAN+rVV10": 3.1, "HSE06": 3.88}}, "uniform_reversal": {"by the layered hexagonal structure": {"motion": "Each buckled layer flattens, and buckles the other way.", "barrier_meV_per_formula_unit": {"r²SCAN+rVV10": 254.6, "r²SCAN": 263.5, "PBEsol": 215.7, "LDA": 217.5, "HSE06": 252.5, "r²SCAN+rVV10 in VASP": 255.1}, "polarisation_uC_per_cm2": {"r²SCAN+rVV10": 120.9, "r²SCAN": 120.7, "PBEsol": 120.4, "LDA": 122.4}, "steepest_slope_as_a_field_there_and_back_MV_per_cm": {"r²SCAN+rVV10": [29.3, 29.1], "r²SCAN": [29.9, 29.7], "PBEsol": [25.4, 25.2], "LDA": [25.9, 25.8]}, "reversed_state's_energy_meV_per_formula_unit": {"r²SCAN+rVV10": 1.1, "r²SCAN": 1.0, "PBEsol": 0.5, "LDA": 0.7}, "r²SCAN+rVV10": {"anions'_mean_travel_against_the_cations_A": 1.187, "effective_charge_of_an_anion_over_that_travel_e": -2.98, "images": {"charge_switched_uC_per_cm2": [0.0, 7.2, 17.2, 31.4, 52.1, 81.7, 121.5, 159.1, 188.9, 210.0, 224.3, 234.5, 241.8], "energy_meV_per_formula_unit": [0.0, 14.4, 54.7, 114.0, 181.4, 235.3, 254.6, 237.0, 183.6, 115.9, 56.5, 15.8, 1.1], "largest_force_left_eV_per_A": 0.03}}, "top": {"r²SCAN+rVV10": {"a_A": 3.429, "c_A": 4.411, "c_over_a": 1.286, "mean_u": 0.5005, "least_and_most_buckling_of_a_column_A": [-0.01, 0.01], "volume_per_cation_site_A3": 22.45, "by_element": {"Al": {"coordination": 4.2, "bond_A": 1.959, "bader_charge_e": 2.51}, "Y": {"coordination": 4.7, "bond_A": 2.228, "bader_charge_e": 1.97}, "In": {"coordination": 4.8, "bond_A": 2.17, "bader_charge_e": 1.61}, "N": {"coordination": 4.1, "bond_A": 1.995, "bader_charge_e": -2.33}}}, "gap_eV": {"r²SCAN+rVV10": 2.39, "HSE06": 3.11}}}}, "lowest_free_path_found": {"search": "PET-MAD relaxed 10 paths, towards 1 reversed state. The one that was kept, by its r²SCAN+rVV10 top, began as the route by the layered hexagonal structure, taken by single columns. It has 18 high summits in PET-MAD, of which r²SCAN+rVV10 refined 1.", "barrier_meV_per_formula_unit": {"r²SCAN+rVV10": 78.2, "r²SCAN": 72.6, "PBEsol": 76.9, "LDA": 81.6, "HSE06": 71.5, "r²SCAN+rVV10 in VASP": 78.4}, "r²SCAN+rVV10": {"barrier_eV_per_cell": 3.75, "barrier_over_the_lowest_uniform_one": 0.31, "columns_at_the_top": {"under a fifth of the way": 9, "on their way": 1, "over four fifths of the way": 14}}, "top": {"r²SCAN+rVV10": {"a_A": 3.253, "c_A": 5.249, "c_over_a": 1.614, "mean_u": 0.5271, "least_and_most_buckling_of_a_column_A": [-0.72, 0.73], "volume_per_cation_site_A3": 24.04, "by_element": {"Al": {"coordination": 3.9, "bond_A": 1.902, "bader_charge_e": 2.49}, "Y": {"coordination": 4.0, "bond_A": 2.212, "bader_charge_e": 1.99}, "In": {"coordination": 4.0, "bond_A": 2.142, "bader_charge_e": 1.56}, "N": {"coordination": 3.6, "bond_A": 1.931, "bader_charge_e": -2.31}}}, "gap_eV": {"r²SCAN+rVV10": 2.91, "HSE06": 3.64}}}, "changes": {"from": "AlN, stress-free", "the barrier to uniform reversal by the layered hexagonal structure, in meV per formula unit": {"r²SCAN+rVV10": 28.4, "r²SCAN": 28.7, "PBEsol": 21.2, "LDA": 23.4, "HSE06": 28.9, "methods_agree_on_the_sign": "yes"}, "the barrier on the lowest free path found, in meV per formula unit": {"r²SCAN+rVV10": -16.8, "r²SCAN": -18.8, "PBEsol": -15.6, "LDA": -14.4, "HSE06": -20.5, "methods_agree_on_the_sign": "yes"}, "the polarisation that reverses by the layered hexagonal structure, in μC/cm²": {"r²SCAN+rVV10": -14.1, "r²SCAN": -14.0, "PBEsol": -13.4, "LDA": -13.6, "methods_agree_on_the_sign": "yes"}}, "r²SCAN+rVV10_structure_at_the_top_by_the_layered_hexagonal_structure": {"cell_A": [[10.286, 0.0, 0.0], [0.0, 11.878, 0.0], [0.0, 0.0, 8.821]], "fractional_positions": {"Al": "0.9938 0.0076 0.9687; 0.1483 0.2515 0.9808; 0.9945 0.1622 0.2262; 0.1607 0.4142 0.2095; 0.9938 0.0047 0.4733; 0.1505 0.2530 0.4626; 0.9938 0.1662 0.7157; 0.1520 0.4116 0.7342; 0.9955 0.5007 0.9597; 0.0007 0.6710 0.2357; 0.1547 0.9241 0.2317; 0.9976 0.4999 0.4820; 0.1558 0.7581 0.4737; 0.9916 0.6652 0.7072; 0.1538 0.9217 0.7109; 0.3237 0.1754 0.2257; 0.5043 0.4081 0.2233; 0.5100 0.2451 0.4650; 0.3347 0.4912 0.9721; 0.5082 0.7490 0.9552; 0.5036 0.9245 0.2297; 0.5065 0.7563 0.4853; 0.5085 0.9171 0.7130; 0.8389 0.2470 0.9608; 0.6749 0.1582 0.2360; 0.6752 0.9964 0.4726; 0.8353 0.2467 0.4792; 0.6774 0.1586 0.7052; 0.8379 0.4148 0.7188; 0.6726 0.5055 0.9596; 0.8366 0.7496 0.9601; 0.8433 0.9176 0.2328; 0.6755 0.4998 0.4803; 0.8378 0.7532 0.4800; 0.6762 0.6712 0.7163; 0.8394 0.9164 0.7093", "Y": "0.1530 0.7533 0.9673; 0.5075 0.2465 0.9729; 0.3333 0.6665 0.2222; 0.3283 0.4870 0.4759; 0.8405 0.4118 0.2207; 0.6717 0.6732 0.2223", "In": "0.3297 0.0012 0.9732; 0.3328 0.0037 0.4704; 0.3210 0.1715 0.7190; 0.5107 0.4134 0.7201; 0.3303 0.6688 0.7212; 0.6792 0.9913 0.9712", "N": "0.9968 0.0053 0.2272; 0.1496 0.2515 0.2205; 0.9971 0.1647 0.4739; 0.1410 0.4075 0.4716; 0.9951 0.0057 0.7155; 0.1424 0.2553 0.7242; 0.9936 0.1667 0.9689; 0.1552 0.4155 0.9724; 0.0201 0.5153 0.2216; 0.1493 0.7643 0.2365; 0.9972 0.6631 0.4790; 0.1472 0.9186 0.4720; 0.9988 0.5017 0.7208; 0.1440 0.7602 0.7061; 0.9765 0.6548 0.9648; 0.1466 0.9321 0.9711; 0.3315 0.0047 0.2262; 0.5076 0.2410 0.2350; 0.3255 0.1914 0.4554; 0.5255 0.4066 0.4647; 0.3298 0.9855 0.7180; 0.5151 0.2330 0.7021; 0.3088 0.1797 0.9897; 0.5090 0.4315 0.9758; 0.3333 0.4714 0.2084; 0.4996 0.7726 0.2250; 0.3326 0.6841 0.4784; 0.5164 0.9155 0.4797; 0.3167 0.4835 0.7397; 0.5181 0.7565 0.7160; 0.3516 0.6584 0.9673; 0.5019 0.9060 0.9633; 0.6722 0.9961 0.2361; 0.8339 0.2304 0.2295; 0.6743 0.1602 0.4716; 0.8360 0.4159 0.4857; 0.6755 0.9972 0.7080; 0.8333 0.2486 0.7109; 0.6915 0.1643 0.9692; 0.8356 0.4113 0.9547; 0.6538 0.4924 0.2186; 0.8550 0.7619 0.2316; 0.6704 0.6663 0.4849; 0.8380 0.9168 0.4744; 0.6862 0.5096 0.7224; 0.8362 0.7542 0.7092; 0.6732 0.6715 0.9551; 0.8556 0.9051 0.9681"}}, "run_times": ["one route's r²SCAN+rVV10 relaxations and elastic bands in our DFT code, with starts and steps from PET-MAD (96 atoms): 712 s on 8 vCPUs (AMD EPYC 9755).", "a search for paths with PET-MAD, and its r²SCAN+rVV10 saddles in our DFT code, 2 runs (96 atoms): 2,657 to 7,336 s each on 16 vCPUs (AMD EPYC 9755).", "r²SCAN+rVV10 single points in our DFT code, with a search for lower electronic states and Bader charges (96 atoms): 711 s on 8 vCPUs (AMD EPYC 9755).", "the phases, bands and saddle relaxed again in r²SCAN, in our DFT code, with steps from PET-MAD (96 atoms): 314 s on 8 vCPUs (AMD EPYC 9755).", "r²SCAN single points in our DFT code, with a search for lower electronic states (96 atoms): 299 s on 8 vCPUs (AMD EPYC 9755).", "the phases, bands and saddle relaxed again in PBEsol, in our DFT code, with steps from PET-MAD (96 atoms): 453 s on 8 vCPUs (AMD EPYC 9755).", "PBEsol single points in our DFT code, with a search for lower electronic states (96 atoms): 71 s on 8 vCPUs (AMD EPYC 9755).", "the phases, bands and saddle relaxed again in LDA, in our DFT code, with steps from PET-MAD (96 atoms): 457 s on 8 vCPUs (AMD EPYC 9755).", "LDA single points in our DFT code, with a search for lower electronic states (96 atoms): 70 s on 8 vCPUs (AMD EPYC 9755).", "HSE06 single points in our DFT code, with a search for lower electronic states (96 atoms): 35 s on one H100.", "r²SCAN+rVV10 single points in our DFT code, with a search for lower electronic states and Berry phases (96 atoms): 562 s on 8 vCPUs (AMD EPYC 9845).", "r²SCAN single points in our DFT code, with a search for lower electronic states and Berry phases (96 atoms): 371 s on 8 vCPUs (AMD EPYC 9755).", "PBEsol single points in our DFT code, with a search for lower electronic states and Berry phases (96 atoms): 127 s on 8 vCPUs (AMD EPYC 9755).", "LDA single points in our DFT code, with a search for lower electronic states and Berry phases (96 atoms): 95 s on 8 vCPUs (AMD EPYC 9755)."]}